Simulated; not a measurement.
{"material": "amorphous SiO₂/largely crystalline HfO₂ with an oxide layer of 75% Sn and 25% Ag", "family": "dipole layers between amorphous silica and largely crystalline hafnia", "design": {"dopant": "Sn", "codopant": "Ag", "share": 25}, "added_cations_1e14_per_cm2": {"Ag": 1.81, "Sn": 5.44}, "method": "Learned potentials made this structure. NEP89 quenched the two films, and PET-MAD relaxed them, and then, with every mass set to 25 u, melted the middle of the stack at 5000 K, held it at 3200 K for 4.5 ps, cooled it to 1400 K in 9 ps and then to 100 K, and relaxed it. r²SCAN at 500 eV (PAW, Γ point, dipole correction) then relaxed it for up to 12 steps, towards 0.12 eV/Å. Atoms tagged 0 stayed where the potentials put them, and those tagged 2 moved as one body. The undoped stacks' and crystalline oxides' values were calculated beforehand in the DFT code, with the same PAW files. A threshold shift is the vacuum step of a blank, which is the same stack with a layer of HfO₂, less this stack's.", "check_against_measurements": "This method missed its check: for six elements, differences between mean shifts were 0.32 V off, where 0.25 was allowed and predicting no change gives 0.44. That supports a large change's direction, and not its size. The other quantities are unchecked. No measured shift was compared for Ag. No measured shift was compared for Sn.", "limits": "There is no silicon channel, gate metal or fixed charge, and the layer was put at the interface by hand. The potentials have no explicit long-range electrostatics. PET-MAD's energies favour large dipoles more than r²SCAN's do, so it probably exaggerates differences between layers. The slab's free faces can set its gap. The melt's height is fixed by an assumed volume for each oxide, which the added thickness mostly repeats.", "note": "This is one small glass. Its step scatters from glass to glass by 0.6 to 1.2 V, depending on the layer, so only the mean of many is a prediction. A state's shares are as the DFT code divides it among the atoms, and another division would give other shares.", "zero_of_the_shifts": "The blank only adds HfO₂ to HfO₂, which should shift nothing, yet its vacuum step lies 0.26 ± 0.05 V from that of the stack with no layer, for an unknown cause. So the zero of these shifts is unsure by about that much, and those from the blank were mostly more negative than the measured ones. This layer's mean shift is negative from the blank and positive from the stack with no layer, so the calculation doesn't show which way it moves a threshold.", "threshold_shift_of_all_cells_V": {"mean": -0.268, "standard_error": 0.071, "cells": 116, "mean_from_the_stack_with_no_layer": 0.018}, "r2SCAN": {"vacuum_step_hafnia_less_silica_eV": -1.082, "slab_gap_eV": 1.823, "highest_filled_state_shares": {"O": 0.43, "Si": 0.01, "Hf": 0.0, "Sn": 0.01, "Ag": 0.55}, "lowest_empty_state_shares": {"O": 0.56, "Si": 0.02, "Hf": 0.03, "Sn": 0.36, "Ag": 0.04}, "threshold_shift_V": -0.502, "largest_force_left_eV_per_angstrom": 0.117, "dopants": {"Ag": {"effective_coordination_number": 3.93, "oxygen_bond_angstrom": 2.359, "share_of_its_oxygens_on_Si": 0.56, "share_of_its_oxygens_on_Hf": 0.44}, "Sn": {"effective_coordination_number": 5.14, "oxygen_bond_angstrom": 2.052, "share_of_its_oxygens_on_Si": 0.32, "share_of_its_oxygens_on_Hf": 0.59}}, "Si_O_Si_bridges": 44, "oxygens_on_one_Si": 8, "O_O_bonds": 0}, "structure_from_the_learned_potentials": {"cell_angstrom": [10.5, 10.5, 29.0], "elements": "O O Si O O O O Si O O O Si O O O Si O Si Si O O O O O O O Si O Si Si O O O Si O O Si O Si O Si O O O O Si O O Si O Si O O O O Si O O Si O O Si Si O O Si Si O Si Si O O O Hf O Hf O Hf Hf Hf Hf Hf O O O O O Hf O O O O O O O Hf O Hf O Hf O Hf O O Hf O Hf O Hf O O O Hf O O O O Hf O O O O O Hf O Hf Hf O O O Hf O Hf O O O O Hf O Hf O O O O O O Sn Sn O O O O Sn O O O O O O Sn Ag Sn Sn Ag O", "tags": "011101100111100111110100110110010101000001100110000011000111101100001101111222121222221211121211222122211122121111222122121211211211111122222121111111111111111111111", "positions_angstrom": [[8.967, 6.445, 8.228], [2.42, 1.346, 14.471], [9.437, 1.512, 12.269], [4.727, 6.833, 9.792], [9.405, 0.626, 8.114], [8.238, 5.833, 12.388], [9.229, 4.744, 10.296], [9.169, 3.607, 6.359], [5.308, 5.463, 5.4], [0.78, 7.933, 15.957], [1.384, 9.448, 13.769], [7.292, 7.072, 11.845], [3.543, 8.108, 11.902], [7.286, 8.563, 7.992], [1.901, 3.538, 7.641], [1.75, 0.468, 13.244], [7.19, 0.304, 9.551], [2.071, 4.359, 9.037], [8.805, 0.089, 9.507], [2.819, 9.562, 9.791], [4.008, 9.13, 7.48], [3.694, 4.619, 9.095], [6.119, 5.39, 7.833], [0.86, 5.498, 8.901], [6.037, 6.556, 17.812], [9.368, 8.72, 14.398], [3.455, 10.267, 8.476], [6.771, 4.041, 11.24], [3.579, 9.581, 11.222], [6.698, 5.622, 6.281], [3.082, 10.198, 5.319], [9.386, 0.906, 10.766], [2.336, 0.606, 7.652], [0.273, 9.12, 14.985], [7.866, 4.524, 5.934], [0.497, 1.321, 12.712], [9.377, 0.523, 6.487], [7.292, 7.122, 5.925], [1.704, 3.716, 6.038], [3.676, 7.601, 5.185], [1.979, 0.696, 6.057], [2.891, 0.212, 12.135], [5.734, 6.566, 12.125], [3.804, 6.419, 7.365], [4.608, 0.813, 8.999], [2.741, 4.142, 11.868], [5.945, 1.696, 11.407], [8.884, 2.026, 6.035], [8.414, 7.812, 8.902], [9.402, 3.874, 7.944], [4.685, 5.792, 8.556], [0.396, 0.261, 5.91], [1.838, 3.742, 10.549], [5.889, 3.563, 13.69], [2.661, 4.949, 5.475], [9.754, 5.168, 8.849], [0.123, 4.007, 5.677], [9.028, 3.115, 12.312], [5.688, 3.161, 12.114], [3.194, 5.698, 11.755], [7.625, 7.259, 10.256], [7.172, 8.71, 6.358], [8.324, 4.414, 11.582], [8.489, 0.745, 13.328], [8.358, 9.813, 5.989], [4.127, 9.036, 5.864], [3.829, 6.07, 5.782], [2.122, 2.226, 5.481], [4.334, 6.764, 11.368], [5.752, 0.611, 10.214], [5.762, 9.239, 5.692], [9.326, 9.023, 9.482], [4.003, 1.187, 17.011], [7.436, 2.839, 18.497], [2.284, 7.148, 17.952], [3.91, 9.351, 22.28], [0.408, 5.47, 23.76], [2.157, 1.514, 23.384], [4.215, 7.528, 17.425], [7.405, 4.107, 22.29], [5.711, 5.497, 19.604], [2.158, 6.766, 23.388], [9.148, 5.517, 21.809], [7.41, 7.915, 23.815], [9.146, 0.266, 21.797], [0.408, 7.912, 23.811], [3.924, 9.614, 20.222], [0.407, 4.104, 22.286], [7.388, 9.462, 20.018], [6.055, 0.282, 14.523], [7.5, 6.823, 19.792], [5.66, 8.236, 22.0], [5.546, 3.813, 18.345], [2.156, 5.516, 21.805], [0.371, 6.908, 19.594], [0.481, 8.181, 17.938], [7.405, 2.662, 23.813], [7.407, 9.353, 22.28], [9.154, 2.99, 21.997], [9.185, 5.718, 19.683], [9.157, 8.236, 21.996], [0.406, 9.352, 22.282], [7.402, 0.22, 23.755], [0.33, 4.33, 20.068], [7.432, 8.143, 18.175], [0.413, 9.926, 20.194], [9.153, 1.516, 23.383], [5.656, 2.99, 21.999], [2.328, 0.288, 19.773], [5.659, 5.519, 21.807], [0.385, 10.496, 15.846], [3.83, 4.348, 20.127], [0.426, 3.264, 18.214], [3.765, 9.239, 16.101], [3.909, 0.217, 23.753], [2.159, 2.987, 21.994], [0.408, 2.66, 23.806], [9.053, 0.225, 19.671], [5.655, 0.267, 21.795], [3.908, 7.911, 23.811], [7.452, 4.266, 20.112], [2.158, 8.237, 21.996], [9.095, 6.791, 17.566], [5.659, 6.766, 23.393], [5.488, 9.141, 18.164], [3.64, 2.989, 18.259], [5.655, 1.513, 23.383], [2.171, 4.478, 18.135], [6.519, 1.055, 17.791], [0.399, 0.219, 23.753], [5.677, 0.235, 19.656], [7.343, 1.522, 20.039], [2.285, 5.825, 19.616], [9.432, 1.83, 18.486], [4.453, 6.403, 15.727], [4.159, 1.567, 19.621], [7.404, 5.47, 23.771], [9.156, 6.767, 23.392], [3.904, 2.659, 23.813], [3.908, 4.103, 22.287], [2.154, 0.264, 21.8], [0.145, 4.2, 16.045], [3.907, 5.469, 23.762], [1.752, 2.097, 19.21], [7.384, 8.478, 12.587], [4.121, 6.774, 19.462], [8.811, 5.175, 16.24], [2.312, 0.325, 16.348], [3.898, 3.755, 15.972], [1.707, 2.322, 16.787], [4.108, 3.31, 11.812], [5.158, 9.816, 10.995], [7.611, 9.542, 14.201], [1.92, 3.982, 13.266], [9.043, 4.315, 18.137], [7.274, 3.636, 16.386], [1.814, 9.827, 18.051], [7.087, 8.99, 16.171], [9.21, 9.274, 18.233], [2.065, 3.416, 15.146], [3.325, 7.714, 14.251], [5.538, 10.407, 16.408], [5.67, 4.764, 15.414], [7.696, 2.197, 14.815], [7.34, 5.925, 15.154]]}, "structure_after_r2SCAN": {"cell_angstrom": [10.5, 10.5, 29.0], "elements": "O O Si O O O O Si O O O Si O O O Si O Si Si O O O O O O O Si O Si Si O O O Si O O Si O Si O Si O O O O Si O O Si O Si O O O O Si O O Si O O Si Si O O Si Si O Si Si O O O Hf O Hf O Hf Hf Hf Hf Hf O O O O O Hf O O O O O O O Hf O Hf O Hf O Hf O O Hf O Hf O Hf O O O Hf O O O O Hf O O O O O Hf O Hf Hf O O O Hf O Hf O O O O Hf O Hf O O O O O O Sn Sn O O O O Sn O O O O O O Sn Ag Sn Sn Ag O", "tags": "011101100111100111110100110110010101000001100110000011000111101100001101111222121222221211121211222122211122121111222122121211211211111122222121111111111111111111111", "positions_angstrom": [[8.967, 6.445, 8.228], [2.602, 1.21, 14.331], [9.6, 1.471, 12.206], [4.739, 6.839, 9.776], [9.405, 0.626, 8.114], [8.266, 5.741, 12.345], [9.295, 4.702, 10.294], [9.169, 3.607, 6.359], [5.308, 5.463, 5.4], [1.031, 7.76, 15.679], [1.506, 9.375, 13.521], [7.307, 6.955, 11.792], [3.619, 8.069, 11.897], [7.286, 8.563, 7.992], [1.901, 3.538, 7.641], [1.9, 0.409, 13.083], [7.229, 0.306, 9.512], [2.068, 4.358, 9.03], [8.832, 0.073, 9.494], [2.838, 9.497, 9.757], [4.008, 9.13, 7.48], [3.69, 4.626, 9.086], [6.119, 5.39, 7.833], [0.86, 5.498, 8.901], [6.244, 6.25, 17.555], [9.551, 8.553, 14.203], [3.455, 10.267, 8.476], [6.874, 3.897, 11.165], [3.669, 9.497, 11.148], [6.698, 5.622, 6.281], [3.082, 10.198, 5.319], [9.472, 0.9, 10.705], [2.336, 0.606, 7.652], [0.463, 8.973, 14.76], [7.866, 4.524, 5.934], [0.676, 1.322, 12.586], [9.377, 0.523, 6.487], [7.292, 7.122, 5.925], [1.704, 3.716, 6.038], [3.676, 7.601, 5.185], [1.979, 0.696, 6.057], [3.067, 0.215, 12.0], [5.762, 6.423, 12.078], [3.804, 6.419, 7.365], [4.608, 0.813, 8.999], [2.817, 4.099, 11.802], [5.952, 1.575, 11.399], [8.884, 2.026, 6.035], [8.414, 7.812, 8.902], [9.402, 3.874, 7.944], [4.685, 5.792, 8.556], [0.396, 0.261, 5.91], [1.868, 3.698, 10.523], [6.012, 3.391, 13.612], [2.661, 4.949, 5.475], [9.754, 5.168, 8.849], [0.123, 4.007, 5.677], [9.138, 3.054, 12.297], [5.766, 3.061, 12.042], [3.192, 5.676, 11.71], [7.623, 7.191, 10.214], [7.172, 8.71, 6.358], [8.394, 4.323, 11.558], [8.724, 0.608, 13.246], [8.358, 9.813, 5.989], [4.127, 9.036, 5.864], [3.829, 6.07, 5.782], [2.122, 2.226, 5.481], [4.363, 6.717, 11.348], [5.781, 0.547, 10.165], [5.762, 9.239, 5.692], [9.332, 9.004, 9.495], [4.213, 0.926, 16.831], [7.67, 2.528, 18.311], [2.489, 6.875, 17.714], [4.142, 9.013, 22.036], [0.64, 5.132, 23.516], [2.389, 1.177, 23.14], [4.417, 7.271, 17.208], [7.637, 3.769, 22.046], [5.937, 5.194, 19.367], [2.39, 6.429, 23.144], [9.38, 5.18, 21.565], [7.642, 7.577, 23.571], [9.378, -0.071, 21.553], [0.64, 7.575, 23.567], [4.148, 9.283, 19.972], [0.639, 3.766, 22.042], [7.622, 9.135, 19.766], [6.282, 0.147, 14.393], [7.719, 6.505, 19.533], [5.893, 7.899, 21.756], [5.775, 3.508, 18.149], [2.389, 5.178, 21.561], [0.588, 6.614, 19.354], [0.707, 7.908, 17.704], [7.637, 2.324, 23.569], [7.639, 9.015, 22.036], [9.386, 2.653, 21.753], [9.415, 5.424, 19.471], [9.389, 7.899, 21.752], [0.638, 9.014, 22.038], [7.634, -0.118, 23.511], [0.552, 4.031, 19.852], [7.657, 7.849, 17.922], [0.641, 9.566, 19.932], [9.385, 1.179, 23.139], [5.888, 2.653, 21.755], [2.567, -0.016, 19.54], [5.891, 5.181, 21.563], [0.58, 10.313, 15.668], [4.044, 4.041, 19.893], [0.64, 2.957, 18.032], [3.969, 9.003, 15.875], [4.141, -0.121, 23.509], [2.391, 2.65, 21.75], [0.64, 2.322, 23.562], [9.281, -0.096, 19.431], [5.887, -0.07, 21.551], [4.14, 7.574, 23.567], [7.682, 3.953, 19.889], [2.39, 7.9, 21.752], [9.335, 6.516, 17.32], [5.891, 6.428, 23.149], [5.705, 8.843, 17.939], [3.856, 2.712, 18.076], [5.888, 1.175, 23.139], [2.37, 4.207, 17.924], [6.756, 0.752, 17.594], [0.632, -0.118, 23.509], [5.9, -0.079, 19.436], [7.576, 1.2, 19.84], [2.496, 5.538, 19.389], [9.65, 1.53, 18.284], [4.637, 6.172, 15.513], [4.385, 1.244, 19.405], [7.636, 5.132, 23.527], [9.388, 6.43, 23.148], [4.136, 2.322, 23.569], [4.14, 3.766, 22.043], [2.387, -0.073, 21.556], [0.368, 3.945, 15.869], [4.14, 5.132, 23.518], [1.975, 1.804, 19.037], [7.398, 8.366, 12.51], [4.34, 6.459, 19.211], [9.029, 4.89, 16.054], [2.528, 0.088, 16.138], [4.102, 3.528, 15.872], [1.932, 2.06, 16.633], [4.216, 3.334, 11.698], [5.244, 9.684, 10.858], [7.81, 9.405, 14.074], [2.072, 3.899, 13.228], [9.272, 4.029, 17.929], [7.463, 3.398, 16.246], [2.032, 9.556, 17.807], [7.274, 8.737, 15.961], [9.422, 8.99, 17.963], [2.261, 3.244, 15.057], [3.147, 7.318, 14.201], [5.72, 10.157, 16.221], [5.871, 4.557, 15.317], [7.91, 2.007, 14.704], [7.568, 5.663, 14.999]]}, "run_times": ["melt and quench of 2 cells with the learned potential PET-MAD, 64 runs (165 atoms): 2,189 to 5,012 s each on 4 vCPUs (AMD EPYC, Intel Xeon).", "r²SCAN relaxation, 127 runs (165 atoms): 136 to 1,533 s each on 16 vCPUs (AMD EPYC, Intel Xeon).", "HSE06 single point, 4 runs (165 atoms): 758 to 1,166 s each on 16 vCPUs (Intel Xeon)."]}